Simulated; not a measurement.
{"formula": "Be3N2", "space_group": "P6_3/mmc", "property": "surface energy and band edges", "of": {"face": "(1 1 -2 0)", "termination": "Be3N2, with Be3N2 at 1.42 Å beneath it as cut"}, "method": {"name": "r²SCAN on a slab, with HSE06 for the band edges that are marked so", "program": "dft", "known_error": "In our tests on ten faces, ionisation energies were on average 0.4 eV off in HSE06 and 0.8 in r²SCAN, and up to 1.1 and 1.7 too low (MgO), and seven faces' affinities 0.3 and 0.4 eV off on average, and up to 0.9 and 1.2; the surface energy is untested."}, "notes": ["The band edges are the crystal's own, and leave out the face's states in the gap.", "The cut breaks 25.1 Be–N (1.64 to 1.81 Å) bonds per nm², for the two new faces together.", "The slab is bare and stoichiometric. A learned potential (PET-OMat) chose its cut and starting positions, from which r²SCAN relaxed it, with its middle held. A reconstruction may have been missed.", "The remaining notes are on the crystal's structure and ground state.", "A real form can lie above another if it is made at high pressure or temperature. DFT can also misrank two forms, as r²SCAN puts rutile above anatase, and hcp Co above bcc.", "The gap in r²SCAN is typically 20 to 30% too narrow, by our tests."], "caution": "The crystal's structure or ground state is in some doubt; see the notes after the results.", "structure": {"cell": {"a": 2.836, "c": 9.727}, "sites": [["Be", "2b", 0, 0, 0.25], ["Be", "4f", "1/3", "2/3", 0.0782], ["N", "2a", 0, 0, 0], ["N", "2c", "1/3", "2/3", 0.25]], "relaxed_in": "r²SCAN", "starting_structure": "a calculated one from the Materials Project", "slab": {"atoms": 120, "thickness_A": 17.0, "surface_cell": {"a": 4.91, "b": 9.73, "gamma": 90.0}}}, "values": {"surface_energy_J_per_m2": 1.84, "ionisation_energy_eV": 5.7, "electron_affinity_eV": 1.69, "ionisation_energy_hse06_eV": 6.22, "electron_affinity_hse06_eV": 1.58, "gap_at_face_eV": 3.72, "empty_surface_states_below_conduction_bottom_eV": 0.29, "tensile_surface_stress_averaged_over_directions_N_per_m": 1.6, "outer_atoms_move_out_from_slab_middle_A": {"Be": {"least": -0.15, "greatest": -0.01}, "N": {"least": -0.14, "greatest": 0.08}}}, "ground_state": {"method": "r²SCAN", "program": "dft", "energy_above_hull_meV_per_atom": 31, "magnetic_order": "none"}, "notes_on_the_results": {"notes": ["Relaxing forms new Be–N bonds of 1.73 Å in place of severed ones.", "The remaining notes are on the crystal's structure and ground state.", "The crystal lies 31 meV per atom above another structure of this formula, a measured one (COD 7222775) in space group Ia-3."]}, "run_times": {"this_property": ["The learned potential PET-OMat, first guess at the structure, which DFT may not use (10 atoms): 8 s on 4 vCPUs (Intel Xeon).", "The learned potential PET-OMat, screening and relaxations of candidate slabs, 3 runs (at most 128 atoms): from 74 s (1 face) to 6.5 min (13 faces) on 16 vCPUs, summing to 11 min.", "r²SCAN relaxation in a fixed cell, 6 runs (cell with vacuum): from 14 s (50 atoms, 12 k-points, 6 steps) to 36 s (120 atoms, 8 k-points, 5 steps) on 16 vCPUs (AMD EPYC), summing to 2.3 min.", "r²SCAN single point, 8 runs (cell with vacuum): from 9 s (50 atoms, 24 k-points) to 53 s (160 atoms, 8 k-points) on 16 vCPUs, summing to 2.5 min.", "r²SCAN single point, 4 runs: from 6 s (10 atoms, 240 k-points) to 13 s (50 atoms, 10 k-points, cell with vacuum) on 4 vCPUs (AMD EPYC), summing to 35 s.", "r²SCAN single point with band energies, 3 runs (cell with vacuum): from 36 s (80 atoms, 24 k-points, bands at 27 k-points) to 55 s (160 atoms, 8 k-points, bands at 22 k-points) on 16 vCPUs, summing to 2.2 min.", "r²SCAN single point with band energies, 2 runs (10 atoms, bands at 1 k-point): 4 s (98 k-points) and 4 s (192 k-points) on 4 vCPUs (AMD EPYC).", "HSE06 single point with band energies (10 atoms, 98 k-points, bands at 1 k-point): 5 s on 16 vCPUs (AMD EPYC).", "HSE06 single point, 3 runs (cell with vacuum): from 30 s (50 atoms, 10 k-points) to 80 s (100 atoms, 6 k-points) on 16 vCPUs, summing to 2.6 min.", "Together these used 5.7 vCPU-hours.", "These runs were for 3 cuts of its faces together."]}}